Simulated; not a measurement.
{"formula": "CuAgAu2", "space_group": "P4/mmm", "property": "orbital make-up of the electronic states", "method": {"name": "r²SCAN, with Löwdin's projections of the states", "program": "our DFT code", "known_error": "In our tests on 61 crystals, our DFT code and VASP agreed within 0.05 eV on a centre and 1 point on a share nine times in ten, but another choice of orbitals often changes a share by 10 to 60% of itself, and typically moves a centre by 0.1 eV, or by 0.3 for an early metal's d and 0.7 for a metal's p."}, "notes": ["Our DFT code projects the states on free atoms' orbitals, made orthogonal by Löwdin's method, and our own script averages over energy, so counts and shares are approximate.", "A shell's centre is the mean energy of the middle 80% of its filled states, over all its element's atoms, and its marks are the means around their 10% and 90% points. Its count includes its share of the bonds, so a formally empty shell has one too.", "Energies are from the Fermi level, and states are counted down to −12 eV. A shell may have gaps between its marks, so its centre is a mean and needn't be a level. Weight in a distant band can pull a mark far out, and the centre too.", "Densities of states are of both spins, and are converged to about 5%, except beside narrow peaks and in dips. Those at the Fermi level are averaged over about 0.1 eV, so beside a steep edge they take in its tail.", "These states are calculated without spin–orbit coupling, which would split Au 5d."], "caution": "Some of these results are doubtful; see the notes after them.", "values": {"filled_shells": {"Cu 3d": {"electrons_per_atom": 9.8, "centre_eV": -2.52, "lower_mark_eV": -4.6, "upper_mark_eV": -1.8}, "Ag 4d": {"electrons_per_atom": 9.9, "centre_eV": -4.65, "lower_mark_eV": -6.3, "upper_mark_eV": -3.1}, "Au 5d": {"electrons_per_atom": 9.8, "centre_eV": -4.63, "lower_mark_eV": -6.4, "upper_mark_eV": -2.5}}, "states_at_the_fermi_level_per_eV_per_atom": 0.27, "mean_states_per_eV_per_atom_in_ranges_from_the_fermi_level": {"−1.5 to 0 eV": 0.28, "−0.3 to 0 eV": 0.27, "0 to 0.3 eV": 0.27, "0 to 1.5 eV": 0.26}, "shares_at_the_fermi_level_percent": {"Au 5d": 16, "Cu 3d": 9, "Ag 4d": 4, "the rest": 71}, "states_at_the_fermi_level_per_eV_per_atom_of_its_element": {"Cu 3d": 0.097, "Ag 4d": 0.039, "Au 5d": 0.085}}, "structure": {"cell": {"a": 2.892, "c": 7.627}, "sites": [["Cu", "1a", 0, 0, 0], ["Ag", "1b", 0, 0, 0.5], ["Au", "2h", 0.5, 0.5, 0.2261]], "relaxed_in": "r²SCAN", "starting_structure": "a calculated one from the Alexandria database"}, "ground_state": {"method": "r²SCAN", "program": "our DFT code", "energy_above_hull_meV_per_atom": 0, "magnetic_order": "none"}, "notes_on_the_results": {"notes": ["Within 1.5 eV of the Fermi level the density of states, per eV and atom and averaged over about 0.1 eV, is highest (0.36) at the lower end of that range. Within 1.5 eV of the Fermi level it is lowest (0.24) at −0.55 eV.", "The rest of the states lies in shells that aren't named, such as most elements' outer s, or in no orbital, as between the atoms. At the Fermi level it is so large that the named shells are a poor description. Most metals' empty p shells aren't projected on, so their neighbours' counts and shares take in part of that weight."]}, "run_times": {"this_property": ["Our DFT code, r²SCAN single point with density of states (4 atoms, 720 k-points, 4,761-point k-mesh for the density of states): 22 s on 4 vCPUs (AMD EPYC)."]}}